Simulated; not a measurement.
{"formula": "Ca2TaVO6", "space_group": "P-1", "property": "orbital make-up of the electronic states", "method": {"name": "r²SCAN+U (U = 1 eV on V), with Löwdin's projections of the states", "program": "our DFT code", "known_error": "In our tests on eleven compounds of Cr to Ni, VASP's U, which acts on other orbitals than our DFT code's, gave the d states 1 to 9 points more of the valence edge, in one made the lowest empty state another band's, and moved the d states' centre up by up to 0.4 eV and the anion's p down by up to 0.6 in the five where those were compared, while another choice of orbitals often changes a share by 10 to 60% of itself."}, "notes": ["Our DFT code projects the states on free atoms' orbitals, made orthogonal by Löwdin's method, and our own script averages over energy, so counts and shares are approximate.", "A shell's centre is the mean energy of the middle 80% of its filled states, over all its element's atoms, and its marks are the means around their 10% and 90% points. Its count includes its share of the bonds, so a formally empty shell has one too.", "What a shell has below the lowest energy that is counted, as in the 2s bands of N, O and F, is left out, so its count can be short.", "Energies are from the valence-band top, and states are counted down to −12 eV. A shell may have gaps between its marks, so its centre is a mean and needn't be a level. Weight in a distant band can pull a mark far out, and the centre too.", "The U lowers the filled states of the shell that it acts on and raises the empty ones, so these figures depend on its size.", "The shares of the highest filled and the lowest empty state are means over any states that are degenerate with them. Those within 0.3 eV can differ, since a flatter band nearby can outweigh that state.", "The rest of the states lies in shells that aren't named, such as most elements' outer s, or in no orbital, as between the atoms. Most metals' empty p shells aren't projected on, so their neighbours' counts and shares take in part of that weight.", "The empty d shell of Ca is projected on for the shares, and not for the counts.", "The d shell of Ca is wide enough to take in part of the neighbours' states, so its weight in the filled states can be too high.", "These states are calculated without spin–orbit coupling, which would split Ta 5d.", "The remaining notes are on the crystal's structure and ground state.", "In our tests on oxides, the gap in r²SCAN with a U missed measured ones by 0.5 eV on average, and was about as often too wide as too narrow.", "r²SCAN+U can choose the wrong magnetic order, or give one to a crystal that really has none.", "With a U, an order of the d orbitals can distort a crystal far more than it really does."], "caution": "The crystal's structure or ground state is in some doubt; see the notes after the results.", "structure": {"cell": {"a": 5.449, "b": 5.453, "c": 5.509, "alpha": 119.53, "beta": 119.31, "gamma": 90.35}, "sites": [["Ca", "2i", 0.2519, 0.7328, 0.4854], ["Ta", "1a", 0, 0, 0], ["V", "1e", 0.5, 0.5, 0], ["O", "2i", 0.1958, 0.6954, 0.0007], ["O", "2i", 0.2561, 0.1543, 0.9116], ["O", "2i", 0.2954, 0.2928, 0.4897]], "relaxed_in": "r²SCAN+U (U = 1 eV on V)", "starting_structure": "a calculated one from the Alexandria database"}, "values": {"filled_shells": {"Ta 5d": {"electrons_per_atom": 2.4, "centre_eV": -5.56, "lower_mark_eV": -6.4, "upper_mark_eV": -3.7}, "V 3d": {"electrons_per_atom": 3.1, "centre_eV": -2.39, "lower_mark_eV": -6.0, "upper_mark_eV": -0.1}, "O 2p": {"electrons_per_atom": 5.1, "centre_eV": -4.07, "lower_mark_eV": -6.1, "upper_mark_eV": -2.5}}, "shares_within_0.3_eV_of_the_valence_band_top_percent": {"V 3d": 74, "O 2p": 20, "Ta 5d": 3, "Ca 3d": 1, "the rest": 1}, "shares_within_0.3_eV_of_the_conduction_band_bottom_percent": {"V 3d": 75, "Ta 5d": 18, "O 2p": 5, "Ca 3d": 1, "the rest": 1}, "shares_of_the_highest_filled_state_percent": {"V 3d": 75, "O 2p": 21, "Ca 3d": 2, "the rest": 2}, "shares_of_the_lowest_empty_state_percent": {"V 3d": 75, "Ta 5d": 22, "O 2p": 2, "Ca 3d": 1}}, "ground_state": {"method": "r²SCAN+U", "program": "our DFT code", "energy_above_hull_meV_per_atom": 17, "magnetic_order": "antiferromagnetic"}, "notes_on_the_results": {"notes": ["The remaining notes are on the crystal's structure and ground state.", "The crystal's relaxation began in space group C2/m with 10 atoms in the primitive cell, and didn't keep that symmetry.", "The crystal lies 17 meV per atom above another structure of this formula, one from Alexandria in space group P2_1/c.", "The electrons with a U may settle in several states, and this is the lowest that a search found in this cell."]}, "run_times": {"this_property": ["Our DFT code, r²SCAN+U single point with density of states, 2 runs (20 atoms, 144 k-points, 700-point k-mesh for the density of states, spin-polarised): 68 to 76 s each on 16 vCPUs (AMD EPYC).", "Of these, the runs added for the analysis of the shells (methods run: r²SCAN+U) used 18 vCPU-minutes.", "Of these, the runs added for the analysis of the band edges (methods run: r²SCAN+U) used 20 vCPU-minutes.", "A calculation may also rest on runs that weren't added for it."]}}